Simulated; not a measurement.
{"formula": "Mo2Fe", "space_group": "I4/mcm", "property": "magnetic ground state among collinear orders", "method": {"name": "r²SCAN", "program": "dft", "known_error": "On metals of V to Ni other than oxides and halides in our tests, it told rightly whether a magnet has a net moment or is an antiferromagnet in 82 of 96, made strong magnets' net moments 14% too large on average, and gave moments to 13 of 22 that have no magnetic order. Its competing phases and elements may have used any of our builds. Put on one zero, their energies agreed within 0.13 meV per atom in nine of ten, but about one magnetic run in fifty ended in another state."}, "notes": ["The moments are spins alone, and a site's is that within a sphere whose radius is about 0.4 of its atom's shortest bond.", "r²SCAN puts the magnetic metals Cr, Fe and Co too low in energy beside many of their compounds, so one that has been made can seem unstable, most of all where that element is among its competing phases.", "Plain r²SCAN's moments in the antiferromagnetic metals that we tested were about right where the measured ones are large, but 1 to 2 μB too high where those are about 2 μB or less. Plain r²SCAN also gives moments, small or large, to many metals that have no magnetic order."], "caution": "Some of these results are doubtful; see the notes after them.", "structure": {"cell": {"a": 5.898, "c": 4.866}, "sites": [["Mo", "8h", 0.1573, 0.6573, 0], ["Fe", "4a", 0, 0, 0.25]], "relaxed_in": "r²SCAN", "starting_structure": "a calculated one from the Alexandria database"}, "values": {"magnetic_order": "antiferromagnetic", "kind_of_order_is_decided_in_this_method": true, "net_moment_μB_per_formula_unit": 0.0, "site_moments_μB": {"Fe": [1.48, -1.48]}, "list_of_orders": [{"order": "the ground state's order (spins opposed in all of the Fe–Fe pairs at 2.43 Å and none at 4.15 Å)", "energy_meV_per_magnetic_atom": -15.0}, {"order": "spins opposed in all of the Fe–Fe pairs at 2.43 Å and 1/4 at 4.15 Å (1.1 μB on Fe)", "energy_meV_per_magnetic_atom": -8.7}, {"order": "spins opposed in all of the Fe–Fe pairs at 2.43 Å and half at 4.15 Å (1.0 μB on Fe)", "energy_meV_per_magnetic_atom": -2.4}, {"order": "no moments", "energy_meV_per_magnetic_atom": 0}]}, "ground_state": {"method": "r²SCAN", "program": "dft", "energy_above_hull_meV_per_atom": 265}, "notes_on_the_results": {"notes": ["By their coarse meshes of k-points, the list's energies can be several meV off.", "Another structure of this formula, one built by analogy with a form of Mo₂Ru, in space group P4_2/mnm, lies 170 meV per atom below the crystal.", "Spins are opposed in all of the Fe–Fe pairs at 2.43 Å. The spins form alternating (001) layers, 2.4 Å apart.", "This is the lowest state found from 17 collinear starts. The list's distances and energies, per Fe, are from rougher runs with fewer k-points, on the structure relaxed from parallel spins. With the two compared states relaxed and with the full k-points, this state lies 24 meV per Fe below the state without moments."]}}